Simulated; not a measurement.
{"formula": "CaGa4", "space_group": "C2/m", "property": "dilute substitutional solute", "of": {"solute": "Hf"}, "method": {"name": "r²SCAN supercell, relaxed in a fixed cell and corrected for its strain", "program": "dft", "known_error": "In pure non-magnetic metals, plain r²SCAN missed 22 measured heats of solution by 0.13 eV on average and up to 0.5, 32 changes of volume by 0.6 Å³ and up to 3.8, with transition metals' the worst, and 18 bindings with a vacancy by 0.07 eV and up to 0.2, and all three heats at saturation were 0.3 to 0.7 eV too high; no compound was checked."}, "notes": ["One atom of Hf took the place of one of Ga or Ca in a supercell of 60 atoms that repeats every 10.7 Å, and the atoms were relaxed in the fixed cell. Each of three unlike sites was calculated.", "An element's sites are numbered in the order in which the structure lists them."], "caution": "Some of these results are doubtful; see the notes after them.", "structure": {"cell": {"a": 6.146, "b": 6.092, "c": 6.07, "beta": 119.13}, "sites": [["Ca", "2a", 0, 0, 0], ["Ga", "4h", 0, 0.2313, 0.5], ["Ga", "4i", 0.4049, 0, 0.7689]], "relaxed_in": "r²SCAN", "starting_structure": "a calculated one from the Materials Project"}, "values": {"replaces": "Ga", "site": ["Ga", "4h", 0, 0.2313, 0.5], "heat_of_solution_from_its_element_eV": 0.39, "chemical_potential_of_the_replaced_atom_for_that_heat_from_its_element_eV": -0.17, "heat_of_solution_at_saturation_eV": 1.6, "change_of_volume_Å3_per_solute_atom": 11.2}, "ground_state": {"method": "r²SCAN", "program": "dft", "energy_above_hull_meV_per_atom": 0, "magnetic_order": "none"}, "notes_on_the_results": {"notes": ["Its heat of solution on Ga1 is 0.39 eV, counted from hcp Hf (space group P6_3/mmc). That is for the growth of the host that favours the solute most, with a chemical potential, counted from the element at 0 K, of −0.17 eV for Ga, in equilibrium with solid Ca₃Ga₈ from the Materials Project. The heat would be 0.90 eV on Ca and 1.50 eV on Ga2, in the growth that favours each. So those differences needn't be site preferences. The Hf prefers the site of Ga1 to that of Ca by 1.19 eV where the host is grown poorest in Ga, and the site of Ga1 to that of Ca by 0.34 eV where it is poorest in Ca. At saturation the heat on Ga1 is 1.60 eV, with chemical potentials, counted from the elements at 0 K, of −1.19 eV for Hf and −0.16 eV for Ga, in equilibrium with solid CaGa₂ from the Materials Project and solid HfGa₂ from the Materials Project. The higher the heat at saturation, the less dissolves.", "With the Hf on Ga1, relaxing moves the nearest atoms: 7 Ga by between 0.14 Å inwards and 0.14 Å outwards. The Hf ends 0.13 Å off the site, and as nearest neighbours has 8 Ga at 2.63 to 3.03 Å. By the cell's stress and the host's bulk modulus, each atom of Hf would swell the crystal by 11.2 Å³, or 56% of a mean atom's volume. For the fixed cell's strain, 0.01 eV has been taken off its energy there. This state has no moments, and no run started with one on the solute.", "On Ca the Hf would change the volume by −6.3 Å³, ends 0.57 Å off the site, and has 10 Ga at 2.83 to 3.29 Å. On Ga2 it would change the volume by +12.9 Å³, ends 0.68 Å off the site, and has 5 Ga at 2.60 to 2.79 Å.", "No site between the atoms was calculated. Each cell was relaxed again after the Hf had been pushed 0.3 Å off its place, so that no symmetry could hold it. That lowered the cell's energy by 0.06 eV for the lone Hf on Ca, and the results above are for that form. A lower form may still have been missed. Zero-point motion and the entropy of vibrations are left out."]}, "run_times": {"this_property": ["Choice of a supercell: 3 s on 16 vCPUs (AMD EPYC).", "r²SCAN single point, 7 runs: from 9 s (5 atoms, 1,536 k-points) to 5.5 min (60 atoms, 128 k-points) on 16 vCPUs (AMD EPYC), summing to 13 min.", "r²SCAN relaxation in a fixed cell, 10 runs (60 atoms, 16 k-points): from 32 s (4 steps) to 2.2 min (8 steps) on 16 vCPUs (AMD EPYC), summing to 11 min.", "Together these used 6.2 vCPU-hours.", "Its runs, timed or not, include those on the perfect crystal, but not any shared ones behind its elements' energies and its competing phases."]}}